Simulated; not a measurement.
{"formula": "Zr2SeS3", "space_group": "C2/m", "property": "point defect", "of": {"defect": "interstitial H"}, "method": {"name": "HSE06 supercell at one k-point, with the atoms held where r²SCAN+rVV10 left them after a search in PBEsol, and corrected for its size", "program": "VASP 6.6.1, with our DFT code for the band gap and the permittivities, and pydefect 0.10.1 for the correction", "known_error": "Hydrogen's levels were 0.09 eV from measured ones on average in eight semiconductors."}, "notes": ["Charges from +1 to −1 were calculated, in a supercell of 48 atoms whose images lie 9.8 Å apart. There, at one mean-value k-point, away from Γ, VASP relaxed twelve defect structures with PBEsol, and then, with r²SCAN+rVV10, the best at each charge that the defect held. A relaxation stops, often at its first step in the second functional, once it is predicted to gain under 4 meV more in the first or 8 meV in the second, and that gain is counted. One that runs out of steps may have up to 50 meV left. The size correction (after Kumagai and Oba) uses a static permittivity of 5 to 46 by axis.", "Only its likeliest places were calculated, so a lower one may have been missed. Only the nearest neighbours are listed, so longer bonds may be left out.", "A shallow level's depth isn't the hybrid's own, since the model takes its mass and permittivity from the study in r²SCAN."], "caution": "The crystal's structure or ground state is in some doubt; see the notes after the results.", "values": {"host_band_gap_eV": 1.34, "stable_charges": [1, 0], "transition_levels": [{"charges": "+1/0", "above_valence_band_eV": 1.33, "below_conduction_band_eV": 0.01, "kind": "shallow donor"}]}, "structure": {"cell": {"a": 16.075, "b": 3.707, "c": 12.832, "beta": 130.54}, "sites": [["Zr", "4i", 0.2457, 0, 0.1206], ["Zr", "4i", 0.2528, 0, 0.626], ["Se", "4i", 0.1209, 0, 0.6865], ["S", "4i", 0.1314, 0, 0.1949], ["S", "4i", 0.3677, 0, 0.0549], ["S", "4i", 0.3662, 0, 0.5518]], "relaxed_in": "r²SCAN+rVV10", "starting_structure": "a calculated one from the Alexandria database"}, "ground_state": {"method": "r²SCAN+rVV10", "program": "our DFT code", "energy_above_hull_meV_per_atom": 10, "magnetic_order": "none"}, "notes_on_the_results": {"notes": ["VASP then ran HSE06 on two of the defect's structures and on the perfect cell, with the atoms held. Those are the states that were stable in r²SCAN or might become so, and the hybrid hasn't tested any other charge. The valence-band top is the perfect cell's highest level, moved by r²SCAN's step from its k-point to the true top, and the gap of 1.3 eV is HSE06's by our DFT code.", "As the Fermi level rises through the gap, the defect's charge goes from +1 to 0. (+1/0) is shallow: no deeper state of its electron was found, and a hydrogen-like model with a calculated band mass of 0.51 free-electron masses binds it by roughly 0.014 eV. No negative state was found to be stable in the gap (though the crossing (+1/−1) lies only 0.03 eV inside the conduction band).", "Counting from the valence-band top, the study from r²SCAN+rVV10's energies, in the same gap, has (+1/−1) at 1.26 eV.", "At a charge of +1, it has 1 S at 1.36 Å.", "The remaining notes are on the crystal's structure and ground state.", "At its size, the gap in r²SCAN+rVV10 is typically 20 to 40% too narrow, by our tests, and can be under half the real one."]}, "run_times": {"this_property": ["Our DFT code, r²SCAN single point, 2 runs (12 atoms): 14 s (36 k-points) and 24 s (135 k-points) on 4 vCPUs (AMD EPYC).", "Our DFT code, r²SCAN single point with band energies, 2 runs (12 atoms, 80 k-points): 9 s (bands at 69 k-points) and 15 s (bands at 157 k-points) on 16 vCPUs (AMD EPYC).", "Our DFT code, HSE06 single point with band energies (12 atoms, 60 k-points, bands at 4 k-points): 2.8 min on 16 vCPUs (AMD EPYC).", "Our DFT code, r²SCAN single point with band energies (12 atoms, 81 k-points, bands at 4 k-points): 12 s on 4 vCPUs (AMD EPYC).", "Our DFT code, r²SCAN DFPT Γ-point phonons, permittivity and Born charges with their ground state (12 atoms, 80 k-points, 320-point k-mesh for the density and further k-points of its own for the field's response): 2.5 min on 16 vCPUs (AMD EPYC).", "pydefect, finite-size charge corrections, 14 runs: 2 to 4 s each on 4 vCPUs (AMD EPYC), summing to 38 s.", "Its runs, timed or not, include those on the perfect crystal, and the semilocal search for the defect's structures."]}}